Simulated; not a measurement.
{"formula": "Ca3GaAs3", "space_group": "Cmce", "property": "spin–orbit splittings at the band edges", "method": {"name": "r²SCAN with spin–orbit coupling", "program": "dft", "known_error": "In our tests on 11 semiconductors with no atom heavier than tellurium, r²SCAN's split-off energies were typically 5% under the measured ones (in Carrier and Wei, arXiv:cond-mat/0403409), while its gaps are usually too narrow, and its spin splittings have had only one test against measurement (Sakano et al., arXiv:1205.3005)."}, "notes": ["The bands, and so the gap, were made self-consistent with spin–orbit coupling, with no atom moved.", "The crystal has an inversion, which with time reversal keeps every level twofold, so no band's spins are split."], "caution": "The crystal's structure or ground state is in some doubt; see the notes after the results.", "values": {"r²SCAN_gap_without_the_coupling_eV": 0.73, "r²SCAN_gap_with_the_coupling_eV": 0.66, "valence_top_at": "Γ", "conduction_bottom_at": "Γ", "valence_split_off_energy_eV": 0.27, "valence_spin_splitting_meV": 0, "valence_spin_splitting_coefficient_α_eV_Å": 0, "conduction_spin_splitting_meV": 0, "conduction_spin_splitting_coefficient_α_eV_Å": 0}, "structure": {"cell": {"a": 18.429, "b": 6.248, "c": 12.086}, "sites": [["Ca", "8f", 0, 0.1844, 0.146], ["Ca", "16g", 0.1776, 0.1944, 0.8699], ["Ga", "8d", 0.4116, 0, 0], ["As", "8f", 0, 0.2153, 0.3899], ["As", "16g", 0.1616, 0.2212, 0.6245]], "relaxed_in": "r²SCAN+rVV10", "starting_structure": "a calculated one from the Alexandria database"}, "ground_state": {"method": "r²SCAN+rVV10", "program": "dft", "energy_above_hull_meV_per_atom": 19, "magnetic_order": "none"}, "notes_on_the_results": {"notes": ["Without the coupling, the valence edge at Γ has three levels within 97 meV. With it, the second pair of levels there lies 56 meV lower than the first, and the third 303 meV lower. That fits one threefold level which the crystal field has split, with a split-off energy of 267 meV, though the levels' orbitals weren't examined.", "Without the coupling, the conduction edge isn't a threefold level that lies clear of the other bands, so it gets no split-off energy.", "The remaining notes are on the crystal's structure and ground state.", "The crystal lies 19 meV per atom above another structure of this formula, one from the Materials Project in space group Pnma.", "At its size, the gap in r²SCAN+rVV10 is typically 20 to 40% too narrow, by our tests, and can be under half the real one."]}, "run_times": {"this_property": ["r²SCAN single point (28 atoms, 12 k-points): 10 s on 4 vCPUs (AMD EPYC).", "r²SCAN single point (28 atoms, 60 k-points): 21 s on 16 vCPUs (Intel Xeon).", "r²SCAN single point with band energies, 2 runs (28 atoms, 45 k-points): 24 s (bands at 9 k-points) and 59 s (bands at 62 k-points) on 16 vCPUs (Intel Xeon).", "r²SCAN+SOC single point with band energies (28 atoms, 24 k-points, with a search for the band edges over many further k-points): 67 s on 16 vCPUs (Intel Xeon).", "Together these used 46 vCPU-minutes."]}}